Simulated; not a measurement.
{"formula": "AlMoO3", "space_group": "P2_1/m", "property": "dielectric response", "method": {"name": "r²SCAN+U (U = 2.7 eV on Mo) finite displacements for the vibrations and the Born charges, by forces and Berry phases, and HSE06 perturbation theory for the electronic permittivity, at 0 K, in its magnetic order", "program": "our DFT code", "known_error": "In our tests of this method on magnetic insulators in which HSE06 gave a value, most of them with a U, the electronic permittivity was typically 5% from the measured one (12 crystals, whose mean errors reached 10%), and the static one typically 7% (15, many measured at room temperature, whose mean errors reached 21%), but no tested crystal had a moment on a 4d or 5d metal."}, "notes": ["Perturbation theory here doesn't take r²SCAN with spin, so the electronic permittivity is HSE06's, on the same structure.", "The indices and the reflectance, at normal incidence, hold well below the gap and above the vibrations, and the polarisability is by Clausius and Mossotti's relation. A single permittivity is a mean over directions, and the single index and the reflectance follow from the mean electronic permittivity. The principal indices are listed lowest first, and the birefringence is their spread.", "Tensors have x along a and y in the plane of a and b, and a Born tensor is that of the atom at its site's listed position, with a row for each direction of the field. An element's sites are numbered in the structure's order.", "The listed frequencies are harmonic, at Γ and transverse, with each degenerate set given once. Stability away from Γ wasn't calculated.", "The remaining notes are on the crystal's structure and ground state.", "In r²SCAN+U, our DFT code puts Mo₂O₃, of which our lists have no measured sample, 0.2 eV per Mo below a mixture of Mo and MoO₂, with the metal at its fitted energy. VASP, whose U acts on other orbitals, puts it 0.1 eV above. So the energy of a reaction in which trivalent Mo changes its valence is unsure by a few tenths of an eV per Mo, which can bear on the energy above the hull.", "The gap in r²SCAN+U may be too narrow, but a U on Mo or W can also open a gap in a crystal that is really a metal.", "r²SCAN+U can choose the wrong magnetic order, or give one to a crystal that really has none."], "caution": "The crystal's structure or ground state is in some doubt; see the notes after the results.", "values": {"static_permittivity": 8.25, "electronic_permittivity": 3.95, "ionic_permittivity": 4.3, "refractive_index": 1.99, "principal_refractive_indices": [1.856, 1.96, 2.138], "birefringence": 0.281, "reflectance_below_the_gap": 0.109, "electronic_polarisability_Å3_per_formula_unit": 7.06, "static_permittivity_tensor": [[6.5, 0, 1.36], [0, 9.53, 0], [1.36, 0, 8.71]], "electronic_permittivity_tensor": [[3.45, 0, 0.02], [0, 4.57, 0], [0.02, 0, 3.84]], "born_charges_e": [{"site": "Al", "mean": 3.08, "tensor": [[3.27, 0, 0.38], [0, 2.65, 0], [0.06, 0, 3.33]]}, {"site": "Mo", "mean": 3.03, "tensor": [[2.49, 0, 0.16], [0, 4.14, 0], [0.26, 0, 2.45]]}, {"site": "O1", "mean": -1.91, "tensor": [[-1.65, 0, -0.51], [0, -2.22, 0], [-0.43, 0, -1.86]]}, {"site": "O2", "mean": -2.11, "tensor": [[-2.33, 0, 0.56], [0, -2.67, 0], [0.75, 0, -1.33]]}, {"site": "O3", "mean": -2.09, "tensor": [[-1.77, 0, -0.59], [0, -1.9, 0], [-0.64, 0, -2.6]]}], "infrared_active_frequencies_cm-1": [241, 260, 281, 356, 446, 460, 465, 486, 565, 609, 680, 796], "permittivity_that_each_adds": [0.0, 0.1, 0.14, 0.21, 1.05, 0.35, 0.27, 1.35, 0.15, 0.33, 0.04, 0.3], "other_optical_frequencies_cm-1": [99, 125, 181, 273, 335, 335, 386, 442, 447, 472, 508, 629, 669, 694, 828], "highest_polar_longitudinal_frequency_cm-1": 915}, "structure": {"cell": {"a": 5.122, "b": 3.305, "c": 7.214, "beta": 102.64}, "sites": [["Al", "2e", -0.0018, 0.25, 0.1674], ["Mo", "2e", 0.5034, 0.25, 0.6748], ["O", "2e", 0.261, 0.25, 0.391], ["O", "2e", 0.6933, 0.25, 0.2356], ["O", "2e", 0.8741, 0.25, 0.891]], "relaxed_in": "r²SCAN+U (U = 2.7 eV on Mo)", "starting_structure": "a calculated one from the Alexandria database"}, "ground_state": {"method": "r²SCAN+U", "program": "our DFT code", "energy_above_hull_meV_per_atom": 89, "magnetic_order": "antiferromagnetic"}, "notes_on_the_results": {"notes": ["Of the 4.30 that the ions add to the mean permittivity, 1.35 comes from the vibration at 486 cm⁻¹ (kinetic energy 54% O and 43% Al), 1.05 from that at 446 cm⁻¹ (85% O and 13% Mo) and 0.35 from that at 460 cm⁻¹ (85% O and 15% Mo). The lowest vibration that adds 0.1 or more is at 281 cm⁻¹ (60% O, 28% Al and 12% Mo), and adds 0.14. The polar vibrations' mean frequency, weighted by what each adds and taken over inverse squares, is 467 cm⁻¹. That leaves out those under 281 cm⁻¹, which together add only 0.10.", "The lowest optical vibration's kinetic energy is 59% Mo, 29% O and 12% Al, and the highest one's 75% O and 24% Al.", "The structure's symmetry forbids piezoelectricity.", "For comparison, the crystal was relaxed again and calculated wholly in PBEsol, with a U of 4.38 eV on Mo. Its volume there is 0.1% larger. Its gap on the k-mesh is then 3.00 eV. That gives a mean electronic permittivity of 3.97 and a static one of 8.19, with the lowest vibration at 98 cm⁻¹. That relaxation, and any run in PBEsol with phonons or Berry phases, count in this record's times, but not in its values.", "The remaining notes are on the crystal's structure and ground state.", "A U works against bonds between atoms of Mo or W, and favours moments in their place. In this crystal, atoms of Mo or W have moments, and their polyhedra share edges or faces. Not all such neighbours really bond. But if these do, their moments, their couplings and the gap may be false, and a form with shorter bonds may be more stable. An oxide may also seem much more stable than it is: of 36 with such moments, the U lowered the energy above the hull in 28, and by over 100 meV per atom in 11."]}, "run_times": {"this_property": ["Our DFT code, r²SCAN+U finite-difference Γ-point phonons with their ground state (20 atoms, 48 k-points, spin-polarised): 1.9 min on 16 vCPUs (AMD EPYC).", "Our DFT code, r²SCAN+U single point with Berry-phase polarisation, 21 runs (20 atoms, 70 k-points, spin-polarised): 10 to 27 s each on 16 vCPUs, summing to 5.6 min.", "Our DFT code, HSE06 single point (20 atoms, 15 k-points, spin-polarised): 17 s on 16 vCPUs (AMD EPYC).", "Our DFT code, HSE06 DFPT permittivity and Born charges with their ground state (20 atoms, 15 k-points, further k-points of its own for the field's response, spin-polarised): 3.4 min on 16 vCPUs (AMD EPYC).", "Our DFT code, PBEsol+U single point (20 atoms, 48 k-points, spin-polarised): 11 s on 4 vCPUs (AMD EPYC).", "Our DFT code, PBEsol+U single point (20 atoms, 168 k-points, spin-polarised): 12 s on 16 vCPUs (AMD EPYC).", "Our DFT code, PBEsol+U relaxation (20 atoms, 48 k-points, spin-polarised, 6 steps): 9 s on 16 vCPUs (AMD EPYC).", "Our DFT code, PBEsol+U single point with band energies, 2 runs (20 atoms, 168 k-points, spin-polarised): 12 s (bands at 20 k-points) and 23 s (bands at 102 k-points) on 16 vCPUs (AMD EPYC).", "Our DFT code, PBEsol+U DFPT Γ-point phonons, permittivity and Born charges with their ground state (20 atoms, 48 k-points, further k-points of its own for the field's response, spin-polarised): 52 s on 16 vCPUs (AMD EPYC).", "Together these used 3.4 vCPU-hours."]}}